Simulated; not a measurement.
{"fragment": "Al(CH3)2", "formula": "AlC2H6", "covered_by": "CH*, 6 in the cell, or 6.4 a nm²", "face": "NiAl(110)", "about": "Part of a network of reactions for the thermal atomic layer deposition of NiAl on itself. The slab was cut from the crystal at rev-vdW-DF2's lattice (a = 2.881 Å), and is 6.2 Å thick, with its lowest 50% of atoms held and Al and Ni outermost. In rev-vdW-DF2 it had the lowest surface energy of 8 endings of 5 low-index faces that aren't polar, each in its smallest cell, at chemical potentials midway between those of the film's equilibria with its two neighbouring solids. In rev-vdW-DF2's tests of this slab with Cl, CO and an adatom, a finer k-mesh than the energies' moved an energy of adsorption by up to 0.02 eV (1.2%), a wider cell (where the site was the same) by 0.01 eV (1.1%), and more held layers by 0.04 eV (2.9%), where the percentages are of those energies' mean size.", "method": "Plane-wave PAW DFT in our DFT code. rev-vdW-DF2 made the structures and vibrations, from starts that learned potentials proposed, and r²SCAN+rVV10, optB88-vdW and RPBE are single points on those structures. optB88-vdW is close kin to rev-vdW-DF2, so their agreement shows little. RPBE has no dispersion, so it binds large fragments too weakly, to the slab and to each other. A star marks what is adsorbed. Energies are electronic, with no zero-point energy unless they say so. PET-MAD ran with D3 dispersion. The slab is Al32Ni32, with its lowest 32 atoms held, in a cell of 0.94 nm² by 22.5 Å, with a dipole correction. Its k-mesh is 2×2 shifted for structures and 3×3 for energies, which are extrapolated from a Gaussian smearing of 0.2 eV. Each energy had a search for lower electronic states. rev-vdW-DF2's also tested for a magnet, and the other methods have spin only where it found one. In a bond or a structure the slab's atoms are marked (s) and the layer's (l), and z is from the slab's highest atom under the layer alone. Atoms count as bonded within 1.22 times the sum of their covalent radii plus 0.1 Å, and hollows of different stacking aren't told apart. Wavenumbers are with the slab held still, so by the reduced mass the stretch of a bond to one of its atoms is too low, by up to about half where that atom is much the lighter. The layer is held still too, so the stretch of a heavy atom's bond to one of its light atoms can be several times too low. The layer's copies are spectators, and whatever the equation names is added to them. Every structure has that same count, which stay whole on the slab but are arranged anew, and its energy is taken against the layer alone, as its own search arranged it, which needn't be the lowest way. What is added can squeeze the spectators into the rest of a small cell, which can cost more than on a wide face at this coverage. Only a metal atom that is added, bare or in a complex, may bond to spectators, and not if one of its ligands is their like. Any other bond to one counts as another species, and so as another step. Whether such a layer would form, or last at a process's temperature, isn't tested here.", "the_layer_alone_in_rev-vdW-DF2": {"copies_by_their_bonds": {"C to 2 Al and 2 Ni": 4, "C to 1 Al and 2 Ni": 2}}, "known_errors": ["Against 9 binding energies of H, O and small molecules on Ru, Rh and Ir, derived from measurements, the mean absolute error was 0.33 eV (29% of the mean size) in rev-vdW-DF2, 0.49 (43%) in r²SCAN+rVV10, 0.33 (29%) in optB88-vdW and 0.29 (25%) in RPBE. In rev-vdW-DF2, all of them were too strong. RPBE's error is mostly that of NH₃ and two alkanes, which it binds too weakly or not at all. In rev-vdW-DF2, 7 differences between them of over 0.2 eV (0.61 on average) were 25% off, and 100% had the right sign. So rev-vdW-DF2 missed our pass mark (0.2 eV and 25%, with differences under 50% off and 85% right in sign). Trends between faces are barely tested. No measured case had a halogen, a precursor or a large ligand, or was on Mo or a compound.", "In all 26 whole reactions that were checked against tabulated enthalpies (of metal halides, carbonyls and RuO₄), all four methods put the way from the gaseous precursor to the film too far uphill, by a mean 1.6 to 1.9 eV a molecule (47% to 57% of the mean size). Their spread doesn't show this error, and how it's shared among the steps is unknown.", "That check is of clean faces. Among spectators only two values were checked, water's binding among O on Ru and CO's barrier to burning among O on Rh (with 0.44 of a layer, against the measured 0.5), and the mean absolute error was 0.18 eV (20% of the mean size) in rev-vdW-DF2, 0.33 (37%) in r²SCAN+rVV10, 0.18 (21%) in optB88-vdW and 0.27 (30%) in RPBE. These are too few for a pass.", "A lower arrangement may exist. A fragment that is no step's reactant has seldom had such a start.", "Of 161 random states and tops on covered faces, a search twice as long from another seed found one lower by over 0.1 eV for 29 (18%), by 1.12 eV at most, and only a higher one for 25. It found one for 1 of the 2 that had none.", "In 14 random cases with no spin in the narrower cells, VASP's r²SCAN+rVV10 gave the saddles' heights over their two ends within 0.008 eV of this program's on average (1.0% of their mean size), and 0.04 eV at worst."], "search": "The learned potential PET-MAD relaxed 56 starts, and then 32 changes to the lowest. Some were set aside, as two spectators came within bonding distance (12 starts); it broke up (1 start). Another learned potential relaxed the lowest again. DFT relaxed 5 of the proposed structures.", "reaction": "Al(solid) + 2 CH4(g) → Al(CH3)2* + H2(g)", "its_energy_eV": {"covered": {"rev-vdW-DF2": -0.02, "r²SCAN+rVV10": -0.04, "optB88-vdW": -0.22, "RPBE": 0.73, "range": "0.95 eV, 376% of their mean size (0.20 eV without RPBE)", "signs": "differ, but only by RPBE's"}, "clean": {"rev-vdW-DF2": 0.21, "r²SCAN+rVV10": 0.18, "optB88-vdW": 0.07, "RPBE": 0.82}}, "rise_from_the_clean_face_eV": {"rev-vdW-DF2": -0.23, "r²SCAN+rVV10": -0.22, "optB88-vdW": -0.29, "RPBE": -0.08, "range": "0.21 eV, 102% of their mean size (0.07 eV without RPBE)", "signs": "agree"}, "in_rev-vdW-DF2": {"bonded": "Al to 2 Al and 2 Ni", "bonded_on_the_clean_face": "Al to 2 Al and 2 Ni", "bonds_to_the_slab_Å": {"Al1–Ni(s)": [2.46, 2.46], "Al1–Al(s)": [2.9, 3.05]}, "own_bonds_Å": {"Al1–C2": 2.0, "C2–H3": 1.1, "C2–H4": 1.1, "C2–H5": 1.1, "Al1–C6": 1.98, "C6–H7": 1.1, "C6–H8": 1.1, "C6–H9": 1.1}, "bader_charge_e": 0.63, "bader_charges_e": {"Al1": 2.09, "C2": -0.71, "H3": -0.01, "H4": -0.01, "H5": -0.01, "C6": -0.71, "H7": -0.0, "H8": -0.0, "H9": -0.01}, "work_function_eV": {"the_layer_alone": 4.4, "with_it": 4.48}, "wavenumbers_cm-1": "53 76 88 89 149 157 162 170 243 548 575 585 631 644 708 1162 1171 1384 1391 1399 1402 2903 2920 2972 2991 2994 2999", "to_the_nearest_spectators_Å": ["H7–H(l) 2.39", "Al1–C(l) 3.05", "Al1–C(l) 3.06"], "structure_Å": "Al1 0.00 0.00 1.93; C2 1.42 -1.00 2.92; H3 0.90 -1.72 3.58; H4 1.93 -0.26 3.57; H5 2.20 -1.55 2.38; C6 -1.24 0.89 3.19; H7 -2.28 0.53 3.09; H8 -1.26 1.98 3.07; H9 -0.91 0.67 4.22; Al(s) -1.84 1.29 -0.13; Al(s) 1.60 -1.14 -0.21; Ni(s) 0.61 1.07 -0.20; Ni(s) -0.81 -0.94 -0.19; H(l) -3.31 2.33 1.90; C(l) 1.69 2.31 0.88; C(l) -1.62 -2.38 0.88"}, "run_times": ["a search for a fragment's layers with the learned potential PET-MAD (84 atoms): 922 s on 16 vCPUs (AMD EPYC).", "anneals by molecular dynamics, and relaxations with a learned potential, and not DFT (76 atoms): 112 s on one shared H100.", "relaxations with a learned potential, and not DFT, 2 runs (76 to 85 atoms): 1 s each on one shared H100.", "rev-vdW-DF2 relaxation of a slab in our DFT code, 10 runs (76 to 85 atoms): 24 to 669 s each on 16 vCPUs (AMD EPYC, Intel Xeon).", "rev-vdW-DF2 single point on a slab in our DFT code, with a search for lower electronic states, 3 runs (76 to 85 atoms): 19 to 336 s each on 16 vCPUs (AMD EPYC, Intel Xeon).", "a search for a fragment's poses with the learned potential PET-MAD (73 atoms): 445 s on 16 vCPUs (AMD EPYC).", "a search for a fragment's poses among spectators with the learned potential PET-MAD (85 atoms): 324 s on 16 vCPUs (AMD EPYC).", "r²SCAN+rVV10 single point on a slab in our DFT code, with a search for lower electronic states, 2 runs (76 to 85 atoms): 75 to 292 s each on 16 vCPUs (AMD EPYC, Intel Xeon).", "optB88-vdW single point on a slab in our DFT code, with a search for lower electronic states, 2 runs (76 to 85 atoms): 33 to 47 s each on 16 vCPUs (AMD EPYC, Intel Xeon).", "RPBE single point on a slab in our DFT code, with a search for lower electronic states, 2 runs (76 to 85 atoms): 21 to 39 s each on 16 vCPUs (AMD EPYC, Intel Xeon).", "rev-vdW-DF2 force constants of an adsorbate by finite differences in our DFT code, 2 runs (85 atoms): 269 to 373 s each on 16 vCPUs (AMD EPYC, Intel Xeon)."]}